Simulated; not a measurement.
{"formula": "Ba2Sr3Ca3", "space_group": "R32", "property": "Bader charges", "method": {"name": "r²SCAN, with Bader's analysis of the density", "program": "our DFT code", "known_error": "In our tests on over 100 crystals, our DFT code's and VASP's mean charges of an element differed by 0.01 e in the median, and by about 0.3 e at most, in perchlorates, where our DFT code's match a calculation with all the electrons."}, "notes": ["A Bader charge is not an oxidation state: in a salt it's usually smaller, and in an alloy it also counts how the atoms share the space.", "Our own script averages the atoms' charges, and gives any maximum of the density on a bond between two like atoms of a non-metal or metalloid to those atoms.", "Electrons between the atoms, as in an electride, count as an atom's unless the density has a maximum there."], "caution": "The crystal's structure or ground state is in some doubt; see the notes after the results.", "structure": {"cell": {"a": 11.359, "c": 11.941}, "sites": [["Ba", "6c", 0, 0, 0.2983], ["Sr", "9d", 0.7466, 0, 0], ["Ca", "9e", 0.3079, 0, 0.5]], "relaxed_in": "r²SCAN", "starting_structure": "a calculated one from the Alexandria database"}, "values": {"mean_charges_e": {"Ba": 0.62, "Sr": 0.62, "Ca": -1.04}, "mean_basin_volumes_Å3": {"Ba": 48.5, "Sr": 42.7, "Ca": 73.2}}, "ground_state": {"method": "r²SCAN", "program": "our DFT code", "energy_above_hull_meV_per_atom": 58, "magnetic_order": "none", "kind_of_order_is_decided_in_this_method": false}, "notes_on_the_results": {"notes": ["The remaining notes are on the crystal's structure and ground state.", "Another structure of this formula, one from Alexandria in space group Pmmm, lies 16 meV per atom below the crystal.", "No moments are counted, by the atomic spheres and the net moment, but the run that gives the ground state's energy is spin-polarised, which the real crystal may not be. Its spin density's absolute value adds up to 0.53 μB per atom. Other results here may be for a state without spin. A rougher run with a net moment of 1 μB held in the primitive cell lay 11.0 meV per atom lower, so a state with moments probably lies lower.", "In its magnetic order, a distortion strains the crystal by up to 0.8% and shifts atoms by up to 0.08 Å, which is averaged out in the structure that is given."]}, "run_times": {"this_property": ["Our DFT code, r²SCAN single point with Bader charges, 2 runs (16 atoms, 128 k-points, spin-polarised): 10 to 12 min each on 16 vCPUs (AMD EPYC)."]}}